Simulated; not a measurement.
{"formula": "Mn3O4", "space_group": "I4_1/amd", "property": "the electronic and static permittivities, Born charges and optical vibrations at Γ", "method": {"name": "the dielectric response, starting from the crystal as relaxed in B3LYP", "program": "our DFT code", "run_in": "B3LYP", "as_run": ["Our DFT code calculated the response to a field and the vibrations at Γ by perturbation theory in B3LYP, for the relaxed crystal, in its magnetic order and averaged over that order's domains. The force constants come from a coarser k-mesh than usual, on which soft polar vibrations come out too soft."], "by_quantity": ["birefringence: B3LYP, of the electrons alone, at long wavelengths; in size", "refractive index: B3LYP, of the electrons alone, at long wavelengths"], "in_general": "Perturbation theory gives the electronic permittivity and, except in most magnets, the Born charges. Where it can't take the ground state's functional, another stands in. Harmonic vibrations give the ions' part. Against measurements, r²SCAN's electronic permittivity was typically 5% off (HSE06's 2%), at worst 31% high or 66% low, and the top frequency 3%. Across 120 crystals, r²SCAN's static permittivity was typically 4% off below 20, and 21% above. Our DFT code gives the electrons' response and force constants. A repeat uses VASP. Our own scripts take slopes where runs give only forces or Berry phases, impose symmetry and sum rules, find the modes, and apply Gonze and Lee's formulas."}, "notes": ["Our DFT code calculated the response to a field and the vibrations at Γ by perturbation theory in B3LYP, for the relaxed crystal, in its magnetic order and averaged over that order's domains. The force constants come from a coarser k-mesh than usual, on which soft polar vibrations come out too soft."], "structure": {"origin_choice": 2, "cell": {"a": 5.789, "c": 9.639}, "sites": [["Mn", "4a", 0, 0.75, 0.125], ["Mn", "8d", 0, 0, 0.5], ["O", "16h", 0, 0.0298, 0.256]], "relaxed_in": "B3LYP", "starting_structure": "a measured one from the Crystallography Open Database"}, "values": {"electronic_permittivity": 4.83, "static_permittivity": 12.1, "refractive_index": 2.198, "birefringence": 0.303, "lowest_optical_vibration_at_Γ_in_cm⁻¹": 126, "highest_vibration_at_Γ_without_the_longitudinal_shift_in_cm⁻¹": 658, "highest_vibration_at_Γ_with_the_longitudinal_shift_in_cm⁻¹": 702}, "notes_on_the_results": {"notes": ["Electronic permittivity ε∞, with the ions held: 5.26 in the plane of a and b and 3.96 along c, with a mean of 4.83. Well below the gap and above the vibrations, the mean gives a refractive index of 2.198, and the birefringence is 0.303, with the lower index for a field along c.", "Born charges in e, as means over directions: Mn1 +2.35, Mn2 +3.13 (principal values +2.30, +2.30 and +4.79), O −2.15 (principal values −2.61, −2.17 and −1.68).", "Static permittivity, with the ions free and the cell held: 11.6 in the plane of a and b and 13.1 along c, with a mean of 12.1. Of the 7.24 that the ions add to the mean, 2.54 comes from the vibration at 466 cm⁻¹ (kinetic energy 68% O and 32% Mn), 2.44 from that at 269 cm⁻¹ (71% O and 29% Mn) and 0.66 from that at 223 cm⁻¹ (56% O and 44% Mn). The lowest vibration that adds 0.1 or more is at 126 cm⁻¹ (85% Mn and 15% O), and adds 0.10. The polar vibrations' mean frequency, weighted by what each adds and taken over inverse squares, is 288 cm⁻¹.", "Optical vibrations at Γ, without the longitudinal shift, run from 126 to 658 cm⁻¹, and number 39. The lowest one's kinetic energy is 85% Mn and 15% O, and the highest one's 100% O. With the field that a long polar wave brings, the highest frequency in any direction is 702 cm⁻¹, and that vibration's kinetic energy is 70% O and 30% Mn."]}, "run_times": {"this_calculation": ["Our DFT code, B3LYP DFPT Γ-point phonons with their ground state (14 atoms, 3×3×3 k-mesh, spin-polarised): 83 min on 16 vCPUs (Intel Xeon).", "Our DFT code, B3LYP single point (14 atoms, 4×4×4 k-mesh, spin-polarised): 1.8 min on 16 vCPUs (AMD EPYC).", "Our DFT code, B3LYP DFPT permittivity and Born charges with their ground state (14 atoms, 4×4×4 k-mesh, spin-polarised): 7.0 min on 32 vCPUs (AMD EPYC).", "Together these used 26 vCPU-hours."]}}